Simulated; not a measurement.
{"formula": "Ag2MnF6", "space_group": "P-3", "property": "infrared spectrum", "method": {"name": "r²SCAN+U (U = 1.7 eV on Mn), from the harmonic vibrations at Γ and the Born charges, with those charges from Berry phases, and with the electronic permittivity in HSE06", "program": "dft", "known_error": "In our tests of r²SCAN on 200 measured infrared and Raman lines of 41 crystals, half of the frequencies were within 1.6% and nine in ten within 7%, soft ones worst, but no intensity was compared with a measurement; none of those tests was on a magnet."}, "notes": ["In our tests HSE06's electronic permittivity was 5% below the measured one in MnO, and 7 to 25% below PBEsol+U's in four oxides.", "By symmetry, the optical modes are 4Ag + 4Eg, seen in Raman spectra alone; and 4Au + 4Eu, seen in infrared spectra alone.", "Only a few kinds of bond are examined in naming a mode's motion, so it may also stretch others.", "The magnetic order has less symmetry than the atoms, and the modes are averaged over its domains, so any splitting that it causes is left out.", "The lines are at their harmonic, transverse frequencies. Stability away from Γ wasn't calculated. Intensities are areas, averaged over directions and for a mole of the formula as it's written. A relative one has the largest as 100, and is null where symmetry forbids the line. Brackets give the direction of the field that is absorbed. Only the main shares of the kinetic energy are given.", "The remaining notes are on the crystal's structure and ground state.", "In our tests on five chlorides and bromides, the gap in r²SCAN with a U was up to 1.5 eV too narrow. We have tested no fluoride, whose gap may be several eV too narrow.", "r²SCAN+U can choose the wrong magnetic order, or give one to a crystal that really has none."], "values": {"infrared_active_lines": 8, "strongest_line_cm-1": 568, "its_intensity_km_per_mol": 1395, "total_intensity_km_per_mol": 2518, "highest_polar_longitudinal_frequency_cm-1": 659, "lines": [{"frequency_cm-1": 45, "symmetry": "Ag", "relative_intensity": null, "raman_active": true, "kinetic_energy": "Ag 90%"}, {"frequency_cm-1": 56, "symmetry": "Eg", "relative_intensity": null, "raman_active": true, "kinetic_energy": "F 53%, Ag 47%"}, {"frequency_cm-1": 108, "symmetry": "Au (∥ c)", "relative_intensity": 5, "raman_active": false, "kinetic_energy": "F 45%, Ag 43%"}, {"frequency_cm-1": 121, "symmetry": "Eg", "relative_intensity": null, "raman_active": true, "kinetic_energy": "Ag 52%, F 48%"}, {"frequency_cm-1": 125, "symmetry": "Eu (⊥ c)", "relative_intensity": 12, "raman_active": false, "kinetic_energy": "F 44%, Ag 41%"}, {"frequency_cm-1": 156, "symmetry": "Ag", "relative_intensity": null, "raman_active": true, "kinetic_energy": "F 90%", "motion": "turns MnF₆ groups"}, {"frequency_cm-1": 227, "symmetry": "Eu (⊥ c)", "relative_intensity": 0, "raman_active": false, "kinetic_energy": "F 96%", "motion": "bends MnF₆ groups"}, {"frequency_cm-1": 261, "symmetry": "Au (∥ c)", "relative_intensity": 1, "raman_active": false, "kinetic_energy": "F 100%", "motion": "bends MnF₆ groups"}, {"frequency_cm-1": 285, "symmetry": "Ag", "relative_intensity": null, "raman_active": true, "kinetic_energy": "F 100%", "motion": "bends MnF₆ groups"}, {"frequency_cm-1": 290, "symmetry": "Eg", "relative_intensity": null, "raman_active": true, "kinetic_energy": "F 99%", "motion": "bends MnF₆ groups"}, {"frequency_cm-1": 294, "symmetry": "Au (∥ c)", "relative_intensity": 0, "raman_active": false, "kinetic_energy": "F 70%, Mn 30%", "motion": "bends MnF₆ groups"}, {"frequency_cm-1": 321, "symmetry": "Eu (⊥ c)", "relative_intensity": 3, "raman_active": false, "kinetic_energy": "F 78%, Mn 22%", "motion": "bends MnF₆ groups"}, {"frequency_cm-1": 470, "symmetry": "Eg", "relative_intensity": null, "raman_active": true, "kinetic_energy": "F 100%", "motion": "stretches Mn–F antisymmetrically"}, {"frequency_cm-1": 535, "symmetry": "Ag", "relative_intensity": null, "raman_active": true, "kinetic_energy": "F 100%", "motion": "stretches Mn–F symmetrically"}, {"frequency_cm-1": 568, "symmetry": "Eu (⊥ c)", "relative_intensity": 100, "raman_active": false, "kinetic_energy": "F 53%, Mn 47%", "motion": "stretches Mn–F antisymmetrically"}, {"frequency_cm-1": 573, "symmetry": "Au (∥ c)", "relative_intensity": 58, "raman_active": false, "kinetic_energy": "F 56%, Mn 44%", "motion": "stretches Mn–F antisymmetrically"}]}, "structure": {"cell": {"a": 5.402, "c": 4.648}, "sites": [["Ag", "2d", "1/3", "2/3", 0.3966], ["Mn", "1a", 0, 0, 0], ["F", "6g", 0.0691, 0.306, 0.7771]], "relaxed_in": "r²SCAN+U (U = 1.7 eV on Mn)", "starting_structure": "a calculated one, made by putting other elements into a structure from the Materials Project or the Crystallography Open Database and relaxing it with the learned potential PET-OMat"}, "ground_state": {"method": "r²SCAN+U", "program": "dft", "energy_above_hull_meV_per_atom": 0, "magnetic_order": "ferromagnetic", "kind_of_order_is_decided_in_this_method": false}, "notes_on_the_results": {"notes": ["The Born charges, as means over directions and each element's atoms, are 1.34 for Ag, 3.90 for Mn and −1.10 for F. A line's dipole needn't follow from the mean Born charges, since their principal values run from −2.13 to −0.51 for F.", "The remaining notes are on the crystal's structure and ground state.", "The crystal's relaxation began in space group C2/m with 9 atoms in the primitive cell, and didn't keep that symmetry, though it ended within 0.03 Å of some that it had lacked."]}, "run_times": {"this_property": ["r²SCAN+U finite-difference Γ-point phonons with their ground state (9 atoms, 150 k-points, spin-polarised): 2.5 min on 16 vCPUs (AMD EPYC).", "r²SCAN+U single point with Berry-phase polarisation, 28 runs (9 atoms, 252 k-points, spin-polarised): 12 to 21 s each on 16 vCPUs (AMD EPYC), summing to 7.7 min.", "HSE06 single point (9 atoms, 48 k-points, spin-polarised): 20 s on 16 vCPUs (AMD EPYC).", "HSE06 DFPT permittivity and Born charges with their ground state (9 atoms, 48 k-points, further k-points of its own for the field's response, spin-polarised): 4.0 min on 16 vCPUs (AMD EPYC).", "Together these used 3.9 vCPU-hours."]}}